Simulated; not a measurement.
{"material": "amorphous LaTaO₄ on monolayer MoSe₂", "family": "amorphous insulators on monolayer channels", "design": {"channel": "MoSe2", "host": "La", "guest": "Ta", "share": 0.5, "nitrogen": 0}, "what": "one periodic stack of amorphous LaTaO₄ and monolayer MoSe₂, with two interfaces", "formula": "La19Mo12Ta19H8O80Se24", "method": "A stack is periodic, with one perfect trigonal prismatic sheet of 12 formula units between the two faces of a film of the insulator. The film was melted and quenched alone by the learned potential PET-MAD, with every mass set to 25 u, and four hydrogens on each face, which extra anions balance (two H₂O in an oxide). Restraints kept it within 21 Å, the anions apart, and each hydrogen on an anion near its face. That potential, with D3's dispersion, laid the sheet on the film and set the stack's height. Then r²SCAN+rVV10 relaxed its atoms for up to about eight steps at Γ, and r²SCAN at one other k-point lined up the sheet and the film's middle by the potentials at their atoms. The insulator's edges are medians over 6 cells of the glass alone, which PET-MAD quenched and r²SCAN relaxed. They are from PBE0 with 1/ε∞ of exact exchange, in one snapshot of PET-MAD's zero-point and 300 K vibrations. The sheet is cut from the 2H crystal, as r²SCAN+rVV10 relaxes that. Its edges are the free sheet's in HSE06, each moved as spin–orbit coupling moves r²SCAN's. The code is our DFT code, but for the crystal, the spin–orbit shifts and the glass's ε∞, which are VASP's.", "check_against_measurements": {"summary": "This method failed its check, against 20 barriers for holes by photoemission on MoS₂ and WS₂ of one or more layers. A change of insulator was 1.31 eV off (root mean square), where 0.5 was allowed and predicting no change gives 1.28. The values were 1.0 eV off, and the worst, one each of TiO₂ and ZnO, 2.5 eV. Three changes of channel on silica were 0.95 eV off, against 0.57. Six conduction edges by internal photoemission were from 0.4 eV too low to 1.4 eV too high. These figures are from before hydrogen was tethered to the anions in the melt. The channel's gap, which the barrier for electrons subtracts, is unchecked, as are the density, the permittivity and the bonds.", "properties": {}}, "caveats": ["The barriers rest on the dipoles of the film's faces, which the potential and the assumed amount of hydrogen set, and the standard errors leave that out. The potential feels no long-range field, and nothing keeps a film unpolarised. So a stack's barriers are for the film's middle, between faces whose own can differ by 2 eV. An insulator that is grown on a sheet may meet it quite differently, and its screening of the sheet's gap isn't included.", "A stack has a gap if r²SCAN gives it over 0.3 eV at its one k-point. The others are averaged in, and the mean is unsound if they are the majority.", "By our own rule, a cell is partly crystallised if its cations' strongest Bragg peak is over half a perfect crystal's. Glassy ones have 0.15 to 0.4 of it, and some lie between.", "The hybrid's gaps of these glasses can miss those of real films by about 2 eV either way. Silica's is 9.9 eV against a measured 8.9 (Afanas'ev and Stesmans, 2000).", "The quick quench leaves defects in some films, such as molecules of water, or silicon with under four anions."], "this_stack": {"electron_barrier_ev": 1.887, "hole_barrier_ev": 2.11, "r2scan_gap_at_one_k_point_ev": 1.991}, "mean_of_all_stacks": {"electron_barrier_ev": 2.312, "hole_barrier_ev": 1.686, "percent_with_a_gap": 100.0}, "partly_crystallised": false, "strongest_bragg_peak_of_the_cations": 0.281, "closest_pair_across_without_hydrogen": {"atoms": "Se–O", "angstrom": 3.11}, "hydrogens_on_no_anion": 0, "oxygens_with_two_or_more_hydrogens": 1, "quench_ps": 14.4, "structure_from_learned_potential": {"lattice_angstrom": [[11.46, 0.0, 0.0], [-5.73, 9.924, 0.0], [0.0, 0.0, 26.28]], "sites_fractional": [["Mo", 0.1979, 0.6767, 0.061], ["Se", 0.8627, 0.341, 0.9986], ["Se", 0.8639, 0.345, 0.125], ["Mo", 0.3634, 0.0102, 0.0625], ["Se", 0.0299, 0.6762, 0.9984], ["Se", 0.0298, 0.6753, 0.1226], ["Mo", 0.1961, 0.1764, 0.0626], ["Se", 0.863, 0.8449, 0.9989], ["Se", 0.862, 0.8418, 0.124], ["Mo", 0.3625, 0.5101, 0.0613], ["Se", 0.0306, 0.1764, 0.9996], ["Se", 0.0292, 0.177, 0.1252], ["Mo", 0.529, 0.8437, 0.0623], ["Se", 0.196, 0.5092, 0.9979], ["Se", 0.1968, 0.5104, 0.1243], ["Mo", 0.5295, 0.3428, 0.0619], ["Se", 0.1987, 0.0122, 0.9997], ["Se", 0.1952, 0.0089, 0.1252], ["Mo", 0.6948, 0.6757, 0.0609], ["Se", 0.3619, 0.3415, 0.999], ["Se", 0.3632, 0.3444, 0.1249], ["Mo", 0.8629, 0.011, 0.0623], ["Se", 0.5282, 0.6783, 0.9989], ["Se", 0.5294, 0.6759, 0.1243], ["Mo", 0.6975, 0.1774, 0.0627], ["Se", 0.3638, 0.8456, 0.9989], ["Se", 0.3619, 0.8423, 0.1251], ["Mo", 0.8621, 0.5079, 0.0607], ["Se", 0.5311, 0.1765, 0.9999], ["Se", 0.5297, 0.1773, 0.1255], ["Mo", 0.0306, 0.8442, 0.0612], ["Se", 0.6947, 0.5079, 0.9982], ["Se", 0.6971, 0.5103, 0.1236], ["Mo", 0.0295, 0.3431, 0.0617], ["Se", 0.6955, 0.0105, 0.9998], ["Se", 0.6961, 0.0096, 0.1255], ["O", 0.6705, 0.0273, 0.7921], ["O", 0.1992, 0.841, 0.6419], ["O", 0.3415, 0.5835, 0.4497], ["O", 0.4191, 0.3706, 0.2698], ["O", 0.762, 0.5134, 0.5394], ["La", 0.8409, 0.2343, 0.8256], ["Ta", 0.0497, 0.0268, 0.3732], ["O", 0.541, 0.5352, 0.5237], ["O", 0.1174, 0.4701, 0.6341], ["O", 0.2006, 0.9747, 0.3409], ["O", 0.0059, 0.6324, 0.5944], ["O", 0.52, 0.3288, 0.5908], ["O", 0.4768, 0.0482, 0.3567], ["La", 0.7683, 0.5067, 0.7286], ["O", 0.5999, 0.2677, 0.7311], ["O", 0.6912, 0.6316, 0.2319], ["O", 0.7946, 0.7258, 0.6894], ["La", 0.3756, 0.6342, 0.5366], ["Ta", 0.6112, 0.4352, 0.4885], ["La", 0.4262, 0.9532, 0.6663], ["O", 0.8659, 0.813, 0.5953], ["O", 0.9958, 0.7795, 0.2305], ["O", 0.381, 0.7601, 0.3672], ["O", 0.2003, 0.0898, 0.4318], ["O", 0.3992, 0.817, 0.8664], ["Ta", 0.82, 0.8891, 0.6558], ["O", 0.6148, 0.1473, 0.6248], ["O", 0.206, 0.8157, 0.7703], ["Ta", 0.446, 0.6379, 0.3879], ["O", 0.2639, 0.9851, 0.5205], ["O", 0.8086, 0.0113, 0.2759], ["La", 0.4628, 0.102, 0.4672], ["O", 0.7067, 0.0935, 0.5333], ["La", 0.0351, 0.2787, 0.5842], ["O", 0.313, 0.3697, 0.842], ["O", 0.5236, 0.4464, 0.6994], ["La", 0.8019, 0.4603, 0.3802], ["O", 0.7196, 0.5739, 0.4439], ["La", 0.7921, 0.8037, 0.4643], ["O", 0.3805, 0.209, 0.7905], ["O", 0.0233, 0.7205, 0.4903], ["La", 0.6718, 0.5932, 0.6097], ["O", 0.2435, 0.3921, 0.5317], ["O", 0.944, 0.6627, 0.3338], ["O", 0.1328, 0.5589, 0.5269], ["O", 0.8047, 0.288, 0.3427], ["O", 0.8326, 0.0378, 0.6063], ["O", 0.0108, 0.9501, 0.5096], ["O", 0.5127, 0.7061, 0.7593], ["Ta", 0.6786, 0.8746, 0.7751], ["O", 0.5335, 0.5436, 0.897], ["O", 0.3968, 0.4469, 0.3868], ["Ta", 0.1006, 0.6227, 0.7831], ["O", 0.2668, 0.8849, 0.4266], ["Ta", 0.9744, 0.5617, 0.5263], ["O", 0.6962, 0.1481, 0.4367], ["Ta", 0.3182, 0.8847, 0.3587], ["O", 0.3457, 0.105, 0.6815], ["La", 0.8943, 0.8951, 0.8668], ["O", 0.9182, 0.4525, 0.7844], ["O", 0.6913, 0.4865, 0.8118], ["O", 0.227, 0.567, 0.7767], ["Ta", 0.6516, 0.9304, 0.5723], ["La", 0.2881, 0.951, 0.8512], ["Ta", 0.1956, 0.2367, 0.797], ["O", 0.6316, 0.4713, 0.3313], ["O", 0.4078, 0.4955, 0.6094], ["O", 0.0881, 0.8872, 0.8962], ["La", 0.0419, 0.8813, 0.7421], ["La", 0.3966, 0.2579, 0.349], ["Ta", 0.1295, 0.6416, 0.6479], ["O", 0.789, 0.3796, 0.8785], ["O", 0.8996, 0.0338, 0.3964], ["O", 0.6315, 0.7839, 0.6183], ["La", 0.2185, 0.3258, 0.4467], ["O", 0.9741, 0.243, 0.4913], ["Ta", 0.8126, 0.2447, 0.4903], ["Ta", 0.8584, 0.5523, 0.8491], ["O", 0.4334, 0.1268, 0.8899], ["O", 0.9342, 0.6871, 0.7881], ["O", 0.2118, 0.7905, 0.2987], ["Ta", 0.438, 0.2597, 0.7222], ["O", 0.8337, 0.6641, 0.8928], ["O", 0.6538, 0.803, 0.8445], ["O", 0.8723, 0.0928, 0.8871], ["O", 0.2084, 0.1983, 0.5942], ["O", 0.7557, 0.4412, 0.6405], ["O", 0.9895, 0.8572, 0.4132], ["O", 0.866, 0.3505, 0.5617], ["O", 0.9756, 0.9297, 0.3097], ["Ta", 0.0552, 0.813, 0.2995], ["O", 0.6328, 0.2714, 0.5153], ["O", 0.2629, 0.3022, 0.7305], ["Ta", 0.1257, 0.9159, 0.4703], ["O", 0.0322, 0.6139, 0.707], ["La", 0.728, 0.0835, 0.356], ["O", 0.6267, 0.8241, 0.5159], ["O", 0.007, 0.9914, 0.6712], ["Ta", 0.6834, 0.307, 0.5919], ["O", 0.3989, 0.292, 0.4983], ["O", 0.8575, 0.9041, 0.7798], ["La", 0.5137, 0.3351, 0.8662], ["La", 0.1036, 0.9493, 0.5955], ["La", 0.3638, 0.539, 0.7009], ["O", 0.1683, 0.2107, 0.3583], ["O", 0.472, 0.8819, 0.5838], ["O", 0.7135, 0.9278, 0.7022], ["O", 0.8833, 0.4319, 0.4663], ["O", 0.0682, 0.6272, 0.8534], ["O", 0.3143, 0.7055, 0.6665], ["O", 0.5605, 0.3137, 0.425], ["Ta", 0.5634, 0.536, 0.2834], ["La", 0.4224, 0.6267, 0.8446], ["O", 0.4993, 0.6391, 0.314], ["O", 0.0404, 0.2461, 0.8007], ["Ta", 0.3646, 0.3407, 0.5674], ["O", 0.6154, 0.7563, 0.4083], ["O", 0.1234, 0.0468, 0.8107], ["H", 0.7881, 0.6806, 0.2269], ["H", 0.8684, 0.9741, 0.283], ["H", 0.8255, 0.0423, 0.2411], ["H", 0.0247, 0.7463, 0.202], ["H", 0.0498, 0.801, 0.913], ["H", 0.4924, 0.8841, 0.8726], ["H", 0.8269, 0.0822, 0.9192], ["H", 0.6292, 0.6061, 0.9007]]}, "structure_after_r2scan": {"lattice_angstrom": [[11.46, 0.0, 0.0], [-5.73, 9.924, 0.0], [0.0, 0.0, 26.28]], "sites_fractional": [["Mo", 0.255, 0.714, 0.061], ["Se", 0.9198, 0.379, 0.9981], ["Se", 0.9218, 0.3823, 0.1252], ["Mo", 0.4209, 0.0475, 0.0624], ["Se", 0.0873, 0.7137, 0.9981], ["Se", 0.0877, 0.7135, 0.1232], ["Mo", 0.2537, 0.2133, 0.0624], ["Se", 0.9197, 0.8817, 0.9986], ["Se", 0.9201, 0.8799, 0.1247], ["Mo", 0.4209, 0.5471, 0.0612], ["Se", 0.0876, 0.2132, 0.9986], ["Se", 0.0871, 0.2145, 0.1254], ["Mo", 0.586, 0.8797, 0.0625], ["Se", 0.2541, 0.5467, 0.9977], ["Se", 0.2546, 0.5473, 0.1244], ["Mo", 0.587, 0.3802, 0.0621], ["Se", 0.2561, 0.0489, 0.9989], ["Se", 0.253, 0.0462, 0.1255], ["Mo", 0.7528, 0.7134, 0.0614], ["Se", 0.4195, 0.3782, 0.9986], ["Se", 0.4206, 0.3812, 0.1252], ["Mo", 0.9208, 0.0478, 0.0623], ["Se", 0.5868, 0.7154, 0.9982], ["Se", 0.5864, 0.7125, 0.1251], ["Mo", 0.7543, 0.2151, 0.0627], ["Se", 0.4215, 0.8821, 0.9984], ["Se", 0.4193, 0.8793, 0.1254], ["Mo", 0.9196, 0.5461, 0.061], ["Se", 0.588, 0.2139, 0.999], ["Se", 0.5871, 0.2144, 0.1258], ["Mo", 0.0876, 0.8816, 0.0612], ["Se", 0.7522, 0.5459, 0.9981], ["Se", 0.7543, 0.5474, 0.1246], ["Mo", 0.0871, 0.3804, 0.0616], ["Se", 0.7525, 0.0473, 0.0001], ["Se", 0.7536, 0.0468, 0.1256], ["O", 0.6788, 0.0336, 0.7914], ["O", 0.1747, 0.8201, 0.6382], ["O", 0.3118, 0.5625, 0.4599], ["O", 0.4008, 0.3648, 0.2739], ["O", 0.7394, 0.4873, 0.5437], ["La", 0.8464, 0.2437, 0.8223], ["Ta", 0.0131, 0.0109, 0.3665], ["O", 0.5372, 0.5315, 0.5264], ["O", 0.0593, 0.4227, 0.6409], ["O", 0.1637, 0.9407, 0.345], ["O", 0.9429, 0.615, 0.6044], ["O", 0.4947, 0.3014, 0.5875], ["O", 0.4448, 0.0199, 0.3678], ["La", 0.7785, 0.5115, 0.7271], ["O", 0.611, 0.2768, 0.7444], ["O", 0.6735, 0.6238, 0.2398], ["O", 0.7676, 0.7142, 0.6822], ["La", 0.3616, 0.6268, 0.5497], ["Ta", 0.5746, 0.4035, 0.4908], ["La", 0.3864, 0.9162, 0.6655], ["O", 0.8087, 0.7822, 0.5829], ["O", 0.965, 0.726, 0.235], ["O", 0.3506, 0.7375, 0.3788], ["O", 0.1672, 0.0915, 0.4275], ["O", 0.4063, 0.8281, 0.8609], ["Ta", 0.7808, 0.8691, 0.648], ["O", 0.5906, 0.0996, 0.615], ["O", 0.2229, 0.8307, 0.7568], ["Ta", 0.4196, 0.6161, 0.3976], ["O", 0.2441, 0.9914, 0.5162], ["O", 0.7537, 0.9575, 0.2742], ["La", 0.4476, 0.0655, 0.4699], ["O", 0.6618, 0.0665, 0.514], ["La", 0.0019, 0.2361, 0.5922], ["O", 0.3092, 0.3823, 0.8398], ["O", 0.5289, 0.4425, 0.7007], ["La", 0.7661, 0.4217, 0.3821], ["O", 0.6963, 0.5362, 0.4482], ["La", 0.7554, 0.7565, 0.485], ["O", 0.382, 0.2165, 0.7946], ["O", 0.9913, 0.7278, 0.5037], ["La", 0.6456, 0.5597, 0.6129], ["O", 0.2118, 0.3745, 0.5426], ["O", 0.9221, 0.635, 0.3437], ["O", 0.1113, 0.5813, 0.5553], ["O", 0.7401, 0.2662, 0.3246], ["O", 0.7961, 0.024, 0.5989], ["O", 0.9906, 0.9594, 0.511], ["O", 0.5158, 0.7111, 0.758], ["Ta", 0.6832, 0.8797, 0.7739], ["O", 0.545, 0.5469, 0.8944], ["O", 0.3556, 0.4225, 0.3923], ["Ta", 0.1124, 0.6404, 0.7739], ["O", 0.2221, 0.8605, 0.4315], ["Ta", 0.9403, 0.5627, 0.5336], ["O", 0.7278, 0.2006, 0.425], ["Ta", 0.2829, 0.8563, 0.3654], ["O", 0.359, 0.1018, 0.6882], ["La", 0.9099, 0.9108, 0.863], ["O", 0.9287, 0.4667, 0.7844], ["O", 0.7113, 0.513, 0.8103], ["O", 0.2346, 0.5783, 0.7697], ["Ta", 0.6117, 0.9303, 0.5686], ["La", 0.2967, 0.964, 0.8451], ["Ta", 0.1994, 0.244, 0.7956], ["O", 0.6032, 0.4568, 0.3403], ["O", 0.3925, 0.4729, 0.6148], ["O", 0.1104, 0.917, 0.8971], ["La", 0.0443, 0.898, 0.7341], ["La", 0.3632, 0.2371, 0.3507], ["Ta", 0.099, 0.6038, 0.6362], ["O", 0.8022, 0.4005, 0.8766], ["O", 0.8809, 0.0519, 0.381], ["O", 0.5871, 0.7827, 0.6179], ["La", 0.1891, 0.3161, 0.4556], ["O", 0.9565, 0.2253, 0.4947], ["Ta", 0.8046, 0.2417, 0.49], ["Ta", 0.8802, 0.5724, 0.8456], ["O", 0.4578, 0.1317, 0.8844], ["O", 0.9516, 0.7052, 0.7801], ["O", 0.1869, 0.7631, 0.304], ["Ta", 0.4486, 0.2603, 0.7269], ["O", 0.8617, 0.6887, 0.8892], ["O", 0.6626, 0.8086, 0.8427], ["O", 0.8886, 0.1086, 0.8836], ["O", 0.1847, 0.1665, 0.5979], ["O", 0.7174, 0.3924, 0.6444], ["O", 0.9508, 0.8553, 0.4173], ["O", 0.8337, 0.3137, 0.5646], ["O", 0.9379, 0.8903, 0.3088], ["Ta", 0.024, 0.7775, 0.3039], ["O", 0.6138, 0.2559, 0.5134], ["O", 0.2684, 0.3014, 0.7291], ["Ta", 0.1001, 0.9288, 0.4667], ["O", 0.0317, 0.6057, 0.7021], ["La", 0.6979, 0.0757, 0.3474], ["O", 0.5922, 0.8094, 0.5179], ["O", 0.9732, 0.9711, 0.658], ["Ta", 0.6552, 0.2738, 0.5915], ["O", 0.3643, 0.2873, 0.5009], ["O", 0.8621, 0.9091, 0.7751], ["La", 0.5407, 0.3442, 0.8632], ["La", 0.0612, 0.9017, 0.5886], ["La", 0.3632, 0.5376, 0.7025], ["O", 0.1429, 0.177, 0.3408], ["O", 0.4245, 0.864, 0.5729], ["O", 0.7084, 0.9277, 0.7], ["O", 0.8915, 0.4385, 0.4748], ["O", 0.09, 0.658, 0.8454], ["O", 0.2882, 0.6658, 0.6486], ["O", 0.5134, 0.2764, 0.43], ["Ta", 0.5435, 0.5269, 0.2912], ["La", 0.4314, 0.6346, 0.8444], ["O", 0.4777, 0.6271, 0.3238], ["O", 0.0418, 0.2491, 0.7942], ["Ta", 0.3325, 0.315, 0.5721], ["O", 0.5879, 0.7161, 0.4214], ["O", 0.1252, 0.0506, 0.8063], ["H", 0.7666, 0.65, 0.2326], ["H", 0.8129, 0.9202, 0.2823], ["H", 0.7435, 0.9528, 0.2377], ["H", 0.0063, 0.7013, 0.2081], ["H", 0.0671, 0.8261, 0.9104], ["H", 0.4976, 0.8996, 0.8676], ["H", 0.8469, 0.1034, 0.9163], ["H", 0.6397, 0.6145, 0.8964]]}, "definitions": "The barrier for holes is the channel's valence edge less the insulator's, and that for electrons is the insulator's conduction edge less the channel's. By our own rule, the glass's valence edge passes over one filled level for every 20 anions, which in oxides usually puts it 0.2 to 0.7 eV under the highest, and with nitrogen can put it further. Its conduction edge passes over up to as many empty levels that are spread over fewer than ten atoms.", "run_times": ["r²SCAN and HSE06 on the channel in our DFT code, 2 runs (3 to 12 atoms): 10 to 58 s each on 16 vCPUs (AMD EPYC).", "melt, quench and vibrations of the glass with PET-MAD, 6 runs (96 atoms): 707 to 2,110 s each on 4 vCPUs (AMD EPYC, Intel Xeon).", "r²SCAN relaxation of the glass in our DFT code, 6 runs (96 atoms): 249 to 568 s each on 16 vCPUs (AMD EPYC).", "levels of the glass in our DFT code, once with HSE06 and twice with dielectric-dependent PBE0, 6 runs (96 atoms): 239 to 573 s each on 16 vCPUs (AMD EPYC, Intel Xeon).", "melt and quench of the film with PET-MAD, 16 runs (126 atoms): 955 to 2,095 s each on 4 vCPUs (AMD EPYC, Intel Xeon).", "relaxation of the sheet on the film with PET-MAD and D3, 16 runs (162 atoms): 455 to 770 s each on 4 vCPUs (AMD EPYC).", "r²SCAN+rVV10 relaxation of the stack in our DFT code, 15 runs (162 atoms): 79 to 463 s each on 16 vCPUs (AMD EPYC, Intel Xeon).", "r²SCAN+rVV10 relaxation of the stack in our DFT code, with no result as it stopped with an error, 2 runs: 568 to 605 s each on 16 vCPUs (AMD EPYC)."]}